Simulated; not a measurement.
{"formula": "BaTiO3", "space_group": "Pm-3m", "property": "effective masses", "method": {"name": "r²SCAN without spin–orbit coupling or phonons, as the bare bands' conductivity masses, averaged over each edge's carriers at 300 K", "program": "The DFT code and BoltzTraP2 26.3.1", "known_error": "In our tests against HSE06 with spin–orbit coupling, r²SCAN's mean masses were 8% off for the electrons of 12 semiconductors and 13% off for the holes of nine, which were mostly too light."}, "notes": ["The distance to the next band is the least at one k-point, among the states within 0.1 eV of the edge.", "The remaining notes are on the crystal's structure and ground state.", "A measured crystal that otherwise matches it is reported with a distortion to a lower symmetry, which the calculated one lacks.", "The crystal lies 9 meV per atom above another structure of this formula, a measured one (COD 9016624) in space group R3m.", "A real form can lie above another if it is made at high pressure or temperature. DFT can also misrank two forms, as r²SCAN puts rutile above anatase, and hcp Co above bcc.", "The gap in r²SCAN is typically 20 to 30% too narrow, by our tests."], "values": {"electron_mass_mₑ": 0.73, "electron_density_of_states_mass_mₑ": 2.6, "effective_density_of_conduction_states_at_300_K_per_cm3": 1.1e+20, "conduction_bottom_at": "Γ", "distance_to_the_next_conduction_band_eV": 0.0, "hole_mass_mₑ": 2.0, "hole_density_of_states_mass_mₑ": 6.7, "effective_density_of_valence_states_at_300_K_per_cm3": 4.3e+20, "valence_top_at": "R", "distance_to_the_next_valence_band_eV": 0.0}, "measured": ["Measured on BaTiO3 (P4mm): electron mass 6.5 m_e (n-type).", "Measured on BaTiO3 (phase not stated): electron mass 10 m_e (smallest effective mass, slightly oxygen-deficient).", "Measured on BaTiO3 (P4mm): electron mass 6.5 m_e."], "structure": {"cell": {"a": 3.994}, "sites": [["Ba", "1a", 0, 0, 0], ["Ti", "1b", 0.5, 0.5, 0.5], ["O", "3c", 0, 0.5, 0.5]], "relaxed_in": "r²SCAN", "starting_structure": "a calculated one from the Materials Project"}, "ground_state": {"method": "r²SCAN", "program": "dft", "energy_above_hull_meV_per_atom": 9, "magnetic_order": "none"}, "notes_on_the_results": {"notes": ["Three bands meet at the conduction bottom.", "Three bands meet at the valence top."]}, "run_times": {"this_property": ["r²SCAN single point with band energies, 6 runs (5 atoms, 128 k-points): from 3 s (bands at 44 k-points) to 13 s (bands at 320 k-points) on 4 vCPUs, summing to 41 s.", "BoltzTraP2, band interpolation and Boltzmann transport (5 atoms, 6 bands, 533 irreducible k-points): 37 s on 4 vCPUs (AMD EPYC).", "Together these used 5.2 vCPU-minutes."]}}